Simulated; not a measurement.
{"formula": "SrO2", "space_group": "I4/mmm", "property": "the cohesive energy, and the share of it that comes from correlation", "method": {"name": "AFQMC on cohesion, starting from the crystal as relaxed in r²SCAN", "program": "Our DFT code; VASP 6.6.1", "as_run": ["Our DFT code calculated the energy by auxiliary-field quantum Monte Carlo (AFQMC) for the structure that r²SCAN relaxed, in a supercell of 6 atoms at one k-point, with a basis made from PBEsol's orbitals. VASP carried it to the infinite crystal by the random-phase approximation (RPA) on Hartree–Fock orbitals."], "by_quantity": ["cohesive energy: AFQMC"], "in_general": "Auxiliary-field quantum Monte Carlo (AFQMC), without a constraint, in a supercell of up to 168 electrons, carried to the infinite crystal by Hartree–Fock and the random-phase approximation (RPA). It leaves out vibrations and spin–orbit coupling. Our DFT code does the random walk, with harder atomic datasets than a ground state's, at their own cutoff. VASP gives Hartree–Fock and the RPA. Our own scripts choose the supercells, extrapolate in the basis and the k-mesh, and add the parts.", "caveats": ["The error is judged from tests against measurements, the walk's noise and the supercell's shape."]}, "notes": ["Our DFT code calculated the energy by auxiliary-field quantum Monte Carlo (AFQMC) for the structure that r²SCAN relaxed, in a supercell of 6 atoms at one k-point, with a basis made from PBEsol's orbitals. VASP carried it to the infinite crystal by the random-phase approximation (RPA) on Hartree–Fock orbitals.", "The error is judged from tests against measurements, the walk's noise and the supercell's shape. Much of it cancels between two forms of one formula, whose corrections have differed by about 0.02 eV per atom in our runs. The walk had 130 orbitals, and was carried to a complete basis by walking with more for each electron in a cell of 3 atoms."], "caution": "Some of these results are doubtful; see the notes after them.", "structure": {"cell": {"a": 3.538, "c": 6.675}, "sites": [["Sr", "2a", 0, 0, 0], ["O", "4e", 0, 0, 0.3885]], "relaxed_in": "r²SCAN", "starting_structure": "a measured one from the Crystallography Open Database"}, "values": {"cohesive_energy_by_AFQMC_in_eV_per_atom": 4.5, "correction_by_AFQMC_to_the_cohesive_energy_in_eV_per_atom": -0.08, "share_of_the_cohesive_energy_that_comes_from_correlation_in_%": 46}, "notes_on_the_results": {"notes": ["Cohesive energy by AFQMC: 4.50 ± 0.07 eV per atom, from free atoms that are calculated in the same way, without zero-point motion.", "r²SCAN itself gives 4.58 eV per atom, so the correction by AFQMC is −0.08 ± 0.07.", "That correction is under twice its error, so it doesn't quite settle whether the two methods disagree.", "On the same structure, Hartree–Fock gives 2.41 eV per atom, and with the RPA's correlation on its orbitals it gives 4.07. The walk adds 0.43 to that, since the RPA overstates the free atoms' correlation more than the crystal's. So correlation gives 46 ± 1% of the cohesive energy."], "on_the_method": {"uncertainty_of_the_calculation": {"cohesive energy": "0.07 eV per atom"}}}, "run_times": {"this_calculation": ["Our DFT code, PBEsol ground state (3 atoms, 4×4×4 k-mesh): 1 s on 4 vCPUs (AMD EPYC).", "Our DFT code, free-projection AFQMC energy with its PBEsol orbitals, 4 runs (1 k-point): from 30 s (3 atoms, 20 correlated electrons, 65 orbitals, statistical error of 1.5 meV per atom) to 9.8 min (3 atoms, 20 correlated electrons, 230 orbitals, statistical error of 1.6 meV per atom) on 16 vCPUs, summing to 17 min."]}}